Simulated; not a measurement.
{"formula": "K4NaZn3F12", "space_group": "Im-3m", "property": "plasma frequency and Fermi velocity", "method": {"name": "r²SCAN", "program": "The DFT code and BoltzTraP2 26.3.1", "known_error": "In our tests on 28 metals, its plasma frequencies missed the measured ones by 13% in the median and were mostly too high, most of all in the magnets Fe and FeSn, at 1.7 and 2.6 times the measured."}, "notes": ["BoltzTraP2 interpolated the bands from 47 irreducible k-points. The sums over the Fermi surface are at 300 K, without spin–orbit coupling. The plasma frequency is Drude's, unscreened. All electrons are taken to have one mean free path λ, which isn't calculated. Correlations that make electrons heavier are left out.", "These are the figures of the magnetic order that is given, and can change much with that order.", "The remaining notes are on the crystal's structure and ground state.", "Without a U, r²SCAN can turn an insulating oxide or halide with moments into a metal.", "r²SCAN can give a metal moments that are too large, or that the real one lacks, and can choose the wrong order."], "caution": "The crystal's structure or ground state is in some doubt; see the notes after the results.", "structure": {"cell": {"a": 8.16}, "sites": [["K", "8c", 0.25, 0.25, 0.25], ["Na", "2a", 0, 0, 0], ["Zn", "6b", 0, 0.5, 0.5], ["F", "12d", 0.25, 0, 0.5], ["F", "12e", 0.2682, 0, 0]], "relaxed_in": "r²SCAN", "starting_structure": "a calculated one from the Alexandria database"}, "values": {"plasma_frequency_eV": 1.09, "rms_fermi_velocity_1e5_m_per_s": 1.38, "resistivity_times_mean_free_path_1e-16_ohm_m2": 60.0, "spin_polarisation_of_current_percent": -100}, "ground_state": {"method": "r²SCAN", "program": "dft", "energy_above_hull_meV_per_atom": 0, "magnetic_order": "ferromagnetic", "kind_of_order_is_decided_in_this_method": false}, "notes_on_the_results": {"notes": ["The mean plasma frequency is 0.00 eV for the majority spin and 1.09 eV for the minority spin, which add in squares. In these sums the two spins have 0.00 and 0.33 states per eV and atom. With one relaxation time, the current's spin polarisation is 100%, in favour of the minority spin.", "The remaining notes are on the crystal's structure and ground state.", "The ground state's Fermi level lies about 0.2 eV below a gap of about 5.7 eV, with 1 hole between them for every 20 atoms. A functional without exact exchange, or a high symmetry, can spread out a carrier that the real crystal traps."]}, "run_times": {"this_property": ["r²SCAN single point with band energies, 3 runs (20 atoms, 7×7×7 k-mesh, spin-polarised): from 18 s (bands at 47 k-points) to 85 s (bands at 320 k-points) on 16 vCPUs (Intel Xeon), summing to 2.1 min.", "BoltzTraP2, band interpolation and Boltzmann transport, 2 runs (20 atoms, 6 bands): 3 s (20 irreducible k-points) and 3 s (47 irreducible k-points) on 4 vCPUs (Intel Xeon).", "Together these used 34 vCPU-minutes."]}}